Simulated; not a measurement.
{"formula": "Ti8PdZn3", "space_group": "P4/mmm", "property": "optical response and colour of a metal", "method": {"name": "r²SCAN", "program": "dft", "known_error": "In our tests on 21 metals, its reflectance near 633 nm missed the measured one by 4 percentage points in the median, but by 19 to 28 in copper, TiN and AuAl₂, and in an earlier test by 38 in VN."}, "notes": ["The spectrum is that of independent particles, without local fields or spin–orbit coupling. The free electrons' damping isn't calculated, but taken as 0.1 eV. The transitions between bands are smeared by 0.1 eV, and their lifetimes, which would smooth peaks and dips, are left out.", "A reflectance is a flat surface's at normal incidence, and the colour is that of its mirror reflection in daylight. They and ε are means over polarisations. The film is free-standing and has that mean ε, and the sunlight is AM1.5G. The sphere is far smaller than the wavelength, and a value for a range is a mean over photon energy.", "The lowest plasmon is taken as the first energy at which ε₁ rises through zero with an ε₂ under 2, or under 5 if that zero is sharp. The strongest peak of energy loss can lie far higher. Over 8 eV ε₁ often grazes zero, so the plasmon can be many eV wide, and another zero could have counted. Its energy hasn't been tested against measurement."], "structure": {"cell": {"a": 3.044, "c": 20.775}, "sites": [["Ti", "2g", 0, 0, 0.1672], ["Ti", "2g", 0, 0, 0.3308], ["Ti", "2h", 0.5, 0.5, 0.0816], ["Ti", "2h", 0.5, 0.5, 0.4177], ["Pd", "1a", 0, 0, 0], ["Zn", "1b", 0, 0, 0.5], ["Zn", "2h", 0.5, 0.5, 0.2487]], "relaxed_in": "r²SCAN", "starting_structure": "a guess, made by putting other elements into another crystal's structure, and relaxing or resizing it with learned potentials"}, "values": {"unscreened_plasma_energy_of_free_electrons_eV": 3.34, "least_unscreened_plasma_energy_over_polarisations_eV": 2.12, "polarisation_of_plasmon_and_onset": "across c", "lowest_plasmon_eV": 15.3, "interband_onset_eV": null, "reflectance_percent": {"450 nm": 52, "550 nm": 60, "633 nm": 60, "650 nm": 60}, "permittivity_at_633_nm": {"ε1": -0.93, "ε2": 28}, "interband_ε2": {"0.5 eV": 39, "0.75 eV": 22, "1 eV": 32, "1.25 eV": 32, "1.5 eV": 31, "2 eV": 28, "3 eV": 12, "5 eV": 6.3}, "plasmonic_quality_−ε1/ε2_at_633_nm": 0.03, "colour_CIELAB": {"L*": 81, "a*": -2, "b*": 6, "C*": 7}, "sunlight_absorbed_by_an_opaque_piece_percent": 42, "daylight_through_a_10_nm_film_percent": 19, "width_of_hyperbolic_range_eV": 0.0, "absorption_of_a_small_sphere_in_water_um2_per_um3": {"400 to 700 nm": 15, "700 to 1350 nm": 3.8}, "mean_interband_ε2_from_800_to_2500_nm": 30}, "ground_state": {"method": "r²SCAN", "program": "dft", "energy_above_hull_meV_per_atom": 0, "magnetic_order": "none"}, "notes_on_the_results": {"notes": ["The free electrons' plasma energy is 3.34 eV (3.8 across c and 2.1 along c). The plasmon is given for light polarised across c, where the crystal conducts best. That polarisation's ε₁ first rises through zero at 0.72 eV, but with an ε₂ of 21 that is too damped to count as a plasmon. The lowest zero that is sharp, or has little loss, is the plasmon at 15.30 eV. By axis, the lowest plasmons are: none under 8 eV (a zero at 0.72 eV is too damped) across c and 7.25 eV (a zero at 0.63 eV is too damped) along c.", "Up to 8 eV, the mean ε₂ of the transitions between bands has local peaks of 34 at 1.2 eV and 8.4 at 5.9 eV. For light polarised across c, the ε₂ of the transitions between bands is already over 1 at 0.3 eV, the lowest energy that is looked at, so no onset is given. A clear window, in which it stays under 1 just above the plasmon, is looked for only where the plasmon lies under 5 eV.", "At 633 nm, depending on the polarisation, it reflects 61% across c and 57% along c, a contrast of 4 points.", "The absorption of a small sphere of it in water has no strong, clear peak between 0.5 and 5 eV, but rises to 83 μm² per μm³ by 5 eV. The sphere's plasmon needs ε₁ near −3.5 and a small ε₂.", "From 2.56 eV to 2.85 eV, ε₁ is negative for one polarisation and positive for another, and that is the widest of several such stretches. But to count as hyperbolic it has to be larger in size than ε₂ in both, and no such range is 0.05 eV wide. Within that stretch it comes nearest at 2.72 eV, where ε is −4.4 + 14i across c and 0.75 + 15i along c."]}, "run_times": {"this_property": ["r²SCAN single point with independent-particle optics (12 atoms, 392 k-points, 181 bands, k·p interpolation between the k-points): 2.7 min on 4 vCPUs (AMD EPYC)."]}}